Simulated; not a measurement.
{"formula": "KEuPdO3", "space_group": "C2/m", "property": "band gap", "method": {"name": "HSE06, without phonons or spin–orbit coupling", "program": "dft", "known_error": "We have no test on trivalent europium, whose empty 4f level may set the gap, and in our tests on three chalcogenides of divalent europium, whose gaps start from 4f levels, HSE06 was 1 to 1.5 eV narrower than the measured gap."}, "notes": ["The least direct gap is taken within one spin.", "HSE06 with spin–orbit coupling isn't set up here for magnets.", "Spin–orbit coupling, which is left out, splits a partly filled f shell, and may change this gap markedly.", "Coordinates of k are in the reciprocal axes of the conventional cell.", "The remaining notes are on the crystal's structure and ground state.", "r²SCAN puts Eu's filled 4f levels too high, which narrows the gap of a compound of divalent Eu or closes it, and its volume can be 5% too small. It also binds trivalent Eu too weakly, by about 0.6 eV for each Eu atom beyond its usual error, in our test against measurement.", "r²SCAN can choose the wrong magnetic order, or give one to a crystal that really has none."], "caution": "The crystal's structure or ground state is in some doubt; see the notes after the results.", "values": {"band_gap_eV": 2.03, "gap_type": "indirect", "valence_top_at": "zone-boundary point k = (0.5, 0.5, 0)", "conduction_bottom_at": "zone-boundary point k = (1, 0, −0.5)", "least_direct_gap_eV": 2.18, "least_direct_gap_at": "zone-boundary point k = (0.5, 0.5, −0.5)", "band_gap_with_spin_orbit_eV": null}, "structure": {"cell": {"a": 13.132, "b": 3.923, "c": 7.329, "beta": 104.64}, "sites": [["K", "4i", 0.1433, 0, 0.0639], ["Eu", "4i", 0.1509, 0, 0.577], ["Pd", "4i", 0.494, 0, 0.7229], ["O", "4i", 0.0057, 0, 0.3073], ["O", "4i", 0.3323, 0, 0.6321], ["O", "4i", 0.3477, 0, 0.2223]], "relaxed_in": "r²SCAN", "starting_structure": "a measured one from the Crystallography Open Database"}, "ground_state": {"method": "r²SCAN", "program": "dft", "energy_above_hull_meV_per_atom": 0, "band_gap_eV": 0.1, "magnetic_order": "ferromagnetic", "kind_of_order_is_decided_in_this_method": false}, "notes_on_the_results": {"notes": ["Both edges belong to the majority spin.", "The remaining notes are on the crystal's structure and ground state.", "Its Eu has a moment of about 6 μB, which marks it as trivalent, or nearly so. The real trivalent ion has no moment in its ground state, since its orbital moment, which is left out here, cancels its spin. r²SCAN also puts its one empty majority-spin 4f level at or just above the Fermi level, which closes any real gap or makes it far too narrow.", "The magnetic order is undecided, since the lowest states are too close to rank with confidence."]}, "run_times": {"this_property": ["HSE06 single point with band energies (12 atoms, 36 k-points, bands at 4 k-points, spin-polarised): 50 s on 16 vCPUs (AMD EPYC)."]}}